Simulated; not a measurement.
{"formula": "CsLiSnS2", "space_group": "C2/m", "property": "Mössbauer parameters", "of": {"nucleus": "119Sn"}, "method": {"name": "r²SCAN+rVV10", "program": "dft", "known_error": "In our tests its isomer shifts missed 27 measured ones by 0.12 mm/s on average, and its splittings were typically a quarter off, and too large for tin(II)."}, "notes": ["The parameters are for atoms at rest. Velocities are for the γ ray of 23.87 keV. The splitting has the sign of eQVzz, for the excited level's tabulated quadrupole moment Q of −132 mb (Stone, IAEA, INDC(NDS)-0833, 2021).", "The isomer shift is against CaSnO₃ or SnO₂, from the density at the nucleus by a straight line that is fitted to the measured shifts of 27 sites. How well it ranks similar crystals hasn't been tested.", "Spin–orbit coupling is left out, which can move the gradients at and beside Sn. In our tests it moved some heavy elements' by next to nothing, and Bi's in Bi₂Se₃ by over half.", "The remaining notes are on the crystal's structure and ground state.", "The gap in r²SCAN+rVV10 is typically 20 to 30% too narrow, by our tests."], "caution": "The crystal's structure or ground state is in some doubt; see the notes after the results.", "structure": {"cell": {"a": 14.995, "b": 3.979, "c": 10.09, "beta": 112.19}, "sites": [["Cs", "4i", 0.1145, 0, 0.2223], ["Li", "4i", 0.2032, 0, 0.9045], ["Sn", "4i", 0.4324, 0, 0.3327], ["S", "4i", 0.1719, 0, 0.6438], ["S", "4i", 0.3736, 0, 1.0593]], "relaxed_in": "r²SCAN+rVV10", "starting_structure": "a calculated one from the Alexandria database"}, "values": {"sites": {"Sn": {"isomer_shift_mm_per_s": 2.8, "quadrupole_splitting_mm_per_s": 1.29, "Vzz_1e21_V_per_m2": -15.4, "asymmetry": 0.25, "Vzz_axis": "at 54° to its shortest bond (to S)"}}}, "ground_state": {"method": "r²SCAN+rVV10", "program": "dft", "energy_above_hull_meV_per_atom": 17, "magnetic_order": "none"}, "notes_on_the_results": {"notes": ["By Löwdin's projections, Sn's valence shell holds 1.59 s and 1.97 p electrons, of which the p orbital along the axis of Vzz holds 0.80 electrons, and the two across it 0.59 each on average. These counts move charge from anions to cations, so they compare only between sites with like neighbours, and to about 0.03 electron. In our tests such counts followed large changes of a gradient, but not always those of about 10%. In a few test crystals an s electron was worth about +3.6 mm/s of shift, and a p electron −0.4.", "The remaining notes are on the crystal's structure and ground state.", "The crystal's relaxation moved far from the starting structure.", "The crystal's strongest bonds, judged by their lengths, formed layers before its relaxation, and now form a three-dimensional network."]}, "run_times": {"this_property": ["r²SCAN+rVV10 single point with electric field gradients (10 atoms, 144 k-points): 11 s on 16 vCPUs (Intel Xeon).", "r²SCAN+rVV10 single point (10 atoms, 144 k-points): 12 s on 16 vCPUs (Intel Xeon).", "Together these used 6.1 vCPU-minutes."]}}